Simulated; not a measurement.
{"material": "amorphous SiO₂/largely crystalline HfO₂ with an oxide layer of 50% Ga and 50% Mo", "family": "dipole layers between amorphous silica and largely crystalline hafnia", "design": {"dopant": "Ga", "codopant": "Mo", "share": 50}, "added_cations_1e14_per_cm2": {"Ga": 3.63, "Mo": 3.63}, "method": "Learned potentials made this structure. NEP89 quenched the two films, and PET-MAD relaxed them, and then, with every mass set to 25 u, melted the middle of the stack at 5000 K, held it at 3200 K for 4.5 ps, cooled it to 1400 K in 9 ps and then to 100 K, and relaxed it. r²SCAN at 500 eV (PAW, Γ point, dipole correction) then relaxed it for up to 12 steps, towards 0.12 eV/Å. Atoms tagged 0 stayed where the potentials put them, and those tagged 2 moved as one body. The undoped stacks' and crystalline oxides' values were calculated beforehand in the DFT code, with the same PAW files. A threshold shift is the vacuum step of a blank, which is the same stack with a layer of HfO₂, less this stack's.", "check_against_measurements": "This method missed its check: for six elements, differences between mean shifts were 0.32 V off, where 0.25 was allowed and predicting no change gives 0.44. That supports a large change's direction, and not its size. The other quantities are unchecked. No measured shift was compared for Ga. No measured shift was compared for Mo.", "limits": "There is no silicon channel, gate metal or fixed charge, and the layer was put at the interface by hand. The potentials have no explicit long-range electrostatics. PET-MAD's energies favour large dipoles more than r²SCAN's do, so it probably exaggerates differences between layers. The slab's free faces can set its gap. The melt's height is fixed by an assumed volume for each oxide, which the added thickness mostly repeats.", "note": "This is one small glass. Its step scatters from glass to glass by 0.6 to 1.2 V, depending on the layer, so only the mean of many is a prediction. A state's shares are as the DFT code divides it among the atoms, and another division would give other shares.", "zero_of_the_shifts": "The blank only adds HfO₂ to HfO₂, which should shift nothing, yet its vacuum step lies 0.26 ± 0.05 V from that of the stack with no layer, for an unknown cause. So the zero of these shifts is unsure by about that much, and those from the blank were mostly more negative than the measured ones.", "threshold_shift_of_all_cells_V": {"mean": -0.004, "standard_error": 0.075, "cells": 128, "mean_from_the_stack_with_no_layer": 0.261}, "r2SCAN": {"vacuum_step_hafnia_less_silica_eV": -0.592, "slab_gap_eV": 1.033, "highest_filled_state_shares": {"O": 0.95, "Si": 0.01, "Hf": 0.04, "Mo": 0.01, "Ga": 0.0}, "lowest_empty_state_shares": {"O": 0.4, "Si": 0.02, "Hf": 0.01, "Mo": 0.57, "Ga": 0.01}, "threshold_shift_V": -0.952, "largest_force_left_eV_per_angstrom": 0.336, "dopants": {"Ga": {"effective_coordination_number": 3.59, "oxygen_bond_angstrom": 1.82, "share_of_its_oxygens_on_Si": 0.46, "share_of_its_oxygens_on_Hf": 0.38}, "Mo": {"effective_coordination_number": 4.32, "oxygen_bond_angstrom": 1.813, "share_of_its_oxygens_on_Si": 0.35, "share_of_its_oxygens_on_Hf": 0.35}}, "Si_O_Si_bridges": 42, "oxygens_on_one_Si": 13, "O_O_bonds": 0}, "structure_from_the_learned_potentials": {"cell_angstrom": [10.5, 10.5, 30.0], "elements": "O Si Si Si O O O Si O O O O O O O Si O O Si Si O O Si O O Si O O Si O Si O Si O Si O O O Si O O O O O Si Si O O O Si O O O O Si O O Si O O O O O Si O Si O Si Si Si O O O O O Hf O Hf O O Hf Hf Hf Hf Hf O O O Hf O O O O Hf O Hf O O O O O O O O O O O O O Hf O Hf Hf O Hf Hf O O O O Hf Hf O O O Hf O O Hf O Hf Hf Hf O O O Hf O O O O Hf O O Mo O O Ga Mo Ga O O O O O O Mo O O Ga O O O O O O O O Mo Ga", "tags": "11101010011010101100010010001110100001111110111101101010100001010011101011112111111121212122222122121222122212212221111121112221112222112212212111111111111111111111111111", "positions_angstrom": [[8.457, 7.604, 10.448], [6.264, 9.859, 10.458], [1.751, 7.533, 11.943], [6.634, 8.382, 7.692], [1.138, 6.623, 18.172], [3.826, 2.789, 9.007], [8.164, 6.83, 12.638], [9.465, 2.589, 8.46], [0.504, 2.255, 7.996], [9.908, 5.366, 13.739], [1.785, 7.244, 10.33], [0.215, 10.23, 7.954], [4.646, 9.896, 10.661], [9.564, 5.928, 6.273], [6.938, 0.821, 10.473], [0.152, 10.073, 6.318], [1.272, 0.82, 10.185], [6.672, 8.984, 11.783], [8.408, 1.641, 6.023], [4.251, 2.934, 7.468], [5.741, 6.997, 7.694], [3.147, 1.0, 12.006], [5.97, 5.375, 7.615], [7.142, 5.053, 6.551], [4.669, 10.125, 13.435], [5.689, 0.572, 6.285], [8.088, 7.968, 7.149], [10.138, 7.206, 8.583], [1.786, 1.673, 11.464], [0.122, 8.091, 12.13], [5.61, 5.094, 10.474], [8.391, 1.663, 7.658], [2.856, 3.994, 9.784], [6.766, 9.087, 9.134], [2.854, 0.858, 6.331], [1.548, 0.157, 5.659], [4.211, 0.313, 5.615], [9.216, 10.413, 11.366], [0.703, 6.266, 9.554], [5.967, 6.597, 10.962], [4.003, 5.036, 10.259], [3.376, 1.878, 18.889], [2.099, 3.187, 10.993], [4.683, 4.481, 7.168], [9.447, 6.983, 11.595], [3.782, 10.017, 12.017], [1.955, 6.35, 12.98], [9.21, 2.246, 10.019], [3.076, 2.492, 6.406], [8.402, 1.269, 11.041], [1.645, 4.951, 9.109], [6.43, 4.784, 9.051], [10.257, 5.8, 10.835], [9.149, 4.119, 8.064], [7.19, 7.499, 11.474], [2.651, 0.53, 7.941], [2.648, 8.879, 12.191], [9.586, 7.378, 7.05], [9.504, 0.503, 5.625], [8.792, 3.213, 5.624], [6.974, 1.133, 5.435], [5.926, 4.156, 11.776], [6.045, 9.573, 6.78], [5.734, 4.01, 13.378], [5.433, 1.809, 7.322], [8.686, 4.574, 6.57], [0.708, 1.475, 15.989], [7.92, 2.229, 13.967], [10.48, 8.737, 15.689], [1.196, 0.878, 8.575], [8.168, 2.112, 12.382], [10.424, 8.464, 6.152], [4.857, 2.182, 20.96], [2.942, 1.09, 15.116], [5.223, 1.086, 16.187], [9.92, 6.517, 20.186], [10.174, 1.347, 22.75], [3.199, 0.84, 20.604], [0.365, 5.022, 16.285], [9.105, 8.392, 16.429], [2.124, 1.063, 17.412], [8.192, 3.543, 19.364], [8.358, 8.618, 18.286], [4.987, 8.837, 18.636], [6.674, 5.126, 24.139], [4.879, 4.983, 20.657], [4.925, 9.078, 24.503], [0.165, 4.477, 19.328], [4.926, 7.71, 23.033], [8.432, 2.145, 20.878], [3.17, 3.875, 22.553], [6.674, 6.594, 22.744], [10.177, 3.875, 22.556], [10.174, 5.124, 24.142], [3.172, 1.346, 22.748], [4.86, 3.523, 19.256], [4.921, 3.828, 24.503], [1.427, 9.074, 24.505], [0.686, 7.401, 15.063], [10.173, 6.594, 22.748], [6.41, 9.411, 17.293], [1.426, 3.828, 24.515], [1.423, 1.017, 24.565], [8.424, 1.021, 24.564], [6.538, 2.183, 19.06], [8.42, 6.272, 24.562], [6.681, 3.873, 22.556], [4.925, 1.019, 24.557], [6.599, 7.69, 19.037], [4.924, 2.46, 23.032], [6.681, 9.123, 22.55], [10.429, 0.185, 20.348], [1.423, 7.709, 23.03], [1.423, 6.271, 24.563], [8.425, 7.711, 23.031], [1.69, 8.55, 18.509], [9.028, 3.2, 17.668], [10.271, 8.813, 19.318], [1.565, 3.842, 14.171], [1.384, 1.649, 20.991], [10.174, 10.371, 24.136], [6.778, 0.849, 20.535], [8.296, 10.238, 19.882], [5.066, 5.227, 14.198], [3.176, 6.595, 22.748], [6.676, 10.374, 24.135], [10.176, 9.124, 22.549], [8.37, 7.55, 20.989], [6.714, 6.238, 20.438], [2.936, 4.817, 19.046], [1.423, 2.462, 23.039], [8.426, 2.464, 23.037], [3.173, 10.371, 24.135], [8.429, 3.829, 24.514], [3.442, 7.535, 18.904], [4.938, 7.465, 20.963], [3.173, 5.123, 24.14], [6.678, 1.345, 22.745], [6.588, 4.717, 18.986], [4.926, 6.271, 24.566], [8.427, 9.078, 24.506], [3.318, 6.299, 20.515], [3.173, 9.123, 22.548], [0.722, 1.37, 12.7], [0.846, 5.561, 14.581], [5.186, 6.813, 16.733], [3.278, 9.889, 17.839], [7.023, 0.273, 16.264], [4.565, 1.112, 14.563], [9.712, 1.698, 17.037], [8.491, 5.093, 20.657], [7.022, 0.951, 14.502], [0.406, 1.003, 18.538], [8.927, 6.729, 18.543], [1.418, 7.032, 20.862], [9.279, 2.358, 14.764], [4.513, 5.416, 16.027], [10.232, 9.796, 14.456], [4.774, 4.01, 17.078], [0.58, 2.335, 14.389], [2.805, 5.695, 15.991], [8.545, 0.348, 17.155], [1.885, 3.203, 17.361], [1.864, 9.844, 20.129], [1.062, 9.386, 16.753], [4.747, 2.678, 13.652], [7.076, 3.608, 14.144], [5.071, 10.213, 20.071], [1.295, 4.765, 18.006], [10.274, 10.027, 12.728]]}, "structure_after_r2SCAN": {"cell_angstrom": [10.5, 10.5, 30.0], "elements": "O Si Si Si O O O Si O O O O O O O Si O O Si Si O O Si O O Si O O Si O Si O Si O Si O O O Si O O O O O Si Si O O O Si O O O O Si O O Si O O O O O Si O Si O Si Si Si O O O O O Hf O Hf O O Hf Hf Hf Hf Hf O O O Hf O O O O Hf O Hf O O O O O O O O O O O O O Hf O Hf Hf O Hf Hf O O O O Hf Hf O O O Hf O O Hf O Hf Hf Hf O O O Hf O O O O Hf O O Mo O O Ga Mo Ga O O O O O O Mo O O Ga O O O O O O O O Mo Ga", "tags": "11101010011010101100010010001110100001111110111101101010100001010011101011112111111121212122222122121222122212212221111121112221112222112212212111111111111111111111111111", "positions_angstrom": [[8.657, 7.526, 10.656], [6.327, 9.87, 10.463], [1.836, 7.71, 11.844], [6.634, 8.382, 7.692], [1.35, 6.841, 17.885], [3.826, 2.789, 9.007], [8.047, 6.767, 12.76], [9.465, 2.589, 8.46], [0.504, 2.255, 7.996], [10.201, 5.875, 13.268], [1.814, 7.391, 10.243], [0.215, 10.23, 7.954], [4.711, 9.942, 10.632], [9.564, 5.928, 6.273], [6.979, 0.845, 10.45], [0.152, 10.073, 6.318], [1.335, 0.838, 10.169], [6.773, 9.012, 11.77], [8.408, 1.641, 6.023], [4.251, 2.934, 7.468], [5.741, 6.997, 7.694], [3.273, 1.183, 11.914], [5.97, 5.375, 7.615], [7.142, 5.053, 6.551], [4.817, 10.309, 13.343], [5.689, 0.572, 6.285], [8.088, 7.968, 7.149], [10.138, 7.206, 8.583], [1.862, 1.77, 11.385], [0.215, 8.123, 12.148], [5.657, 5.191, 10.444], [8.391, 1.663, 7.658], [2.886, 4.079, 9.736], [6.766, 9.087, 9.134], [2.854, 0.858, 6.331], [1.548, 0.157, 5.659], [4.211, 0.313, 5.615], [9.262, 10.469, 11.317], [0.729, 6.336, 9.562], [6.031, 6.698, 10.876], [4.051, 5.084, 10.248], [3.699, 2.227, 18.556], [2.09, 3.288, 10.912], [4.683, 4.481, 7.168], [9.551, 6.765, 11.909], [3.863, 10.182, 11.973], [2.275, 6.549, 12.85], [9.241, 2.285, 10.012], [3.076, 2.492, 6.406], [8.433, 1.305, 11.018], [1.72, 5.063, 9.045], [6.43, 4.784, 9.051], [10.388, 5.783, 10.845], [9.149, 4.119, 8.064], [7.292, 7.506, 11.512], [2.651, 0.53, 7.941], [2.654, 9.114, 12.119], [9.586, 7.378, 7.05], [9.504, 0.503, 5.625], [8.792, 3.213, 5.624], [6.974, 1.133, 5.435], [6.091, 4.236, 11.676], [6.045, 9.573, 6.78], [5.929, 4.204, 13.269], [5.433, 1.809, 7.322], [8.686, 4.574, 6.57], [0.957, 1.671, 15.755], [8.044, 2.431, 13.892], [10.709, 8.957, 15.534], [1.196, 0.878, 8.575], [8.182, 2.202, 12.316], [10.424, 8.464, 6.152], [5.18, 2.577, 20.599], [3.151, 1.266, 14.966], [5.315, 1.389, 16.141], [10.211, 6.84, 19.919], [10.48, 1.797, 22.378], [3.488, 1.174, 20.275], [0.546, 5.293, 15.986], [9.344, 8.631, 16.289], [2.452, 1.351, 17.13], [8.57, 3.913, 19.039], [8.604, 8.884, 18.12], [5.226, 9.058, 18.617], [6.98, 5.576, 23.766], [5.192, 5.329, 20.263], [5.231, 9.528, 24.131], [0.38, 4.738, 19.173], [5.231, 8.16, 22.66], [8.715, 2.542, 20.538], [3.475, 4.325, 22.181], [6.979, 7.044, 22.372], [10.483, 4.325, 22.184], [10.479, 5.574, 23.769], [3.477, 1.796, 22.375], [5.208, 3.813, 18.902], [5.227, 4.279, 24.131], [1.732, 9.524, 24.132], [0.886, 7.632, 14.847], [10.478, 7.044, 22.376], [6.611, 9.799, 17.316], [1.732, 4.278, 24.143], [1.729, 1.467, 24.193], [8.729, 1.471, 24.192], [6.872, 2.464, 18.649], [8.726, 6.722, 24.19], [6.986, 4.323, 22.183], [5.23, 1.469, 24.185], [6.85, 7.859, 18.682], [5.23, 2.91, 22.66], [6.987, 9.573, 22.177], [10.741, 0.491, 20.142], [1.729, 8.159, 22.658], [1.728, 6.721, 24.19], [8.73, 8.161, 22.658], [1.945, 8.811, 18.332], [9.469, 3.484, 17.389], [10.533, 9.065, 19.092], [1.59, 4.059, 13.891], [1.69, 2.025, 20.644], [10.48, 10.821, 23.764], [7.086, 1.211, 20.216], [8.618, 10.582, 19.668], [5.283, 5.512, 13.95], [3.481, 7.045, 22.376], [6.982, 10.825, 23.762], [10.482, 9.574, 22.176], [8.634, 7.934, 20.614], [7.028, 6.493, 20.125], [3.092, 5.065, 18.811], [1.729, 2.912, 22.667], [8.732, 2.914, 22.665], [3.479, 10.821, 23.762], [8.735, 4.279, 24.142], [3.677, 7.719, 18.57], [5.186, 7.879, 20.563], [3.478, 5.574, 23.767], [6.983, 1.796, 22.373], [6.936, 4.992, 18.656], [5.231, 6.721, 24.193], [8.733, 9.528, 24.134], [3.599, 6.571, 20.223], [3.479, 9.573, 22.176], [0.801, 1.491, 12.588], [1.111, 5.813, 14.367], [5.282, 7.293, 16.304], [3.51, 10.185, 17.79], [7.139, 0.713, 16.351], [4.789, 1.319, 14.452], [10.012, 1.885, 16.854], [8.766, 5.424, 20.419], [7.085, 1.239, 14.508], [0.75, 1.217, 18.271], [9.19, 6.949, 18.299], [1.727, 7.405, 20.499], [9.426, 2.558, 14.633], [4.684, 5.82, 15.71], [10.411, 10.024, 14.338], [5.01, 4.461, 16.8], [0.698, 2.502, 14.181], [2.95, 5.967, 15.553], [8.785, 0.604, 16.979], [2.096, 3.498, 17.053], [2.116, 10.139, 19.965], [1.356, 9.555, 16.542], [4.92, 2.908, 13.58], [7.266, 3.85, 14.061], [5.361, 10.579, 19.906], [1.486, 4.998, 17.814], [10.363, 10.03, 12.603]]}, "run_times": ["melt and quench of 2 cells with the learned potential PET-MAD, 64 runs (170 atoms): 2,516 to 6,238 s each on 4 vCPUs (AMD EPYC, Intel Xeon).", "r²SCAN relaxation, 128 runs (170 atoms): 104 to 777 s each on 16 vCPUs (AMD EPYC, Intel Xeon).", "HSE06 single point, 4 runs (170 atoms): 717 to 987 s each on 16 vCPUs (AMD EPYC, Intel Xeon)."]}